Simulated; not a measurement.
{"formula": "BaSrZn2Bi4", "space_group": "I4mm", "property": "optical response and colour of a metal", "method": {"name": "r²SCAN+rVV10", "program": "dft", "known_error": "In our tests on 21 metals, its reflectance near 633 nm missed the measured one by 4 percentage points in the median, but by 19 to 28 in copper, TiN and AuAl₂, and in an earlier test by 38 in VN."}, "notes": ["The spectrum is that of independent particles, without local fields or spin–orbit coupling. The free electrons' damping isn't calculated, but taken as 0.1 eV. The transitions between bands are smeared by 0.1 eV, and their lifetimes, which would smooth peaks and dips, are left out.", "A reflectance is a flat surface's at normal incidence, and the colour is that of its mirror reflection in daylight. They and ε are means over polarisations. The film is free-standing and has that mean ε, and the sunlight is AM1.5G. The sphere is far smaller than the wavelength, and a value for a range is a mean over photon energy.", "The lowest plasmon is taken as the first energy at which ε₁ rises through zero with an ε₂ under 2, or under 5 if that zero is sharp. The strongest peak of energy loss can lie far higher. Over 8 eV ε₁ often grazes zero, so the plasmon can be many eV wide, and another zero could have counted. Its energy hasn't been tested against measurement."], "caution": "The crystal's structure or ground state is in some doubt; see the notes after the results.", "structure": {"cell": {"a": 4.571, "c": 23.283}, "sites": [["Ba", "2a", 0, 0, 0], ["Sr", "2a", 0, 0, 0.2386], ["Zn", "4b", 0, 0.5, 0.3655], ["Bi", "2a", 0, 0, 0.4375], ["Bi", "2a", 0, 0, 0.7922], ["Bi", "4b", 0, 0.5, 0.1231]], "relaxed_in": "r²SCAN+rVV10", "starting_structure": "a calculated one from the Open Quantum Materials Database"}, "values": {"unscreened_plasma_energy_of_free_electrons_eV": 3.8, "least_unscreened_plasma_energy_over_polarisations_eV": 0.63, "polarisation_of_plasmon_and_onset": "across c", "lowest_plasmon_eV": 11.48, "interband_onset_eV": null, "reflectance_percent": {"450 nm": 54, "550 nm": 40, "633 nm": 37, "650 nm": 36}, "permittivity_at_633_nm": {"ε1": 11, "ε2": 9.1}, "interband_ε2": {"0.5 eV": 22, "0.75 eV": 12, "1 eV": 4.5, "1.25 eV": 3.2, "1.5 eV": 4.5, "2 eV": 9.4, "3 eV": 16, "5 eV": 8.6}, "colour_CIELAB": {"L*": 70, "a*": -1, "b*": -13, "C*": 13}, "sunlight_absorbed_by_an_opaque_piece_percent": 49, "daylight_through_a_10_nm_film_percent": 32, "width_of_hyperbolic_range_eV": 1.08, "absorption_of_a_small_sphere_in_water_um2_per_um3": {"400 to 700 nm": 9.8, "700 to 1350 nm": 9.3}, "mean_interband_ε2_from_800_to_2500_nm": 7.8}, "ground_state": {"method": "r²SCAN+rVV10", "program": "dft", "energy_above_hull_meV_per_atom": 13, "magnetic_order": "none"}, "notes_on_the_results": {"notes": ["The free electrons' plasma energy is 3.80 eV (4.6 across c and 0.6 along c). The plasmon is given for light polarised across c, where the crystal conducts best. That polarisation's ε₁ first rises through zero at 1.55 eV, but with an ε₂ of 5.4 that is too damped to count as a plasmon. The lowest zero that is sharp, or has little loss, is the plasmon at 11.48 eV.", "Up to 8 eV, the mean ε₂ of the transitions between bands has a local peak of 24 at 2.6 eV. For light polarised across c, the ε₂ of the transitions between bands is already over 1 at 0.3 eV, the lowest energy that is looked at, so no onset is given. A clear window, in which it stays under 1 just above the plasmon, is looked for only where the plasmon lies under 5 eV.", "At 633 nm, depending on the polarisation, it reflects 34% across c and 42% along c, a contrast of 7 points by the unrounded values.", "Between 0.5 and 5 eV, a small sphere of it in water absorbs with its most prominent peak at 1.42 eV, where its cross-section for each volume is 21 μm² per μm³ and ε is −3.7 + 4.9i for the polarisation that absorbs most. By 5 eV that cross-section has risen further, to 62. The sphere's plasmon needs ε₁ near −3.5 and a small ε₂.", "From 0.3 eV, the lowest energy that is looked at, to 1.38 eV the crystal is hyperbolic: ε₁ is negative for one polarisation and positive for another, and in both larger in size than ε₂. The loss matters least at 1.00 eV, where ε is −28 + 7.2i across c and 14 + 3.4i along c. Its upper end is set by the negative ε₁, and just beyond it ε is −4.7 + 4.7i across c.", "The remaining notes are on the crystal's structure and ground state.", "The ground state's bands, in r²SCAN+rVV10, touch or overlap only slightly, and that functional can close a real gap.", "Spin–orbit coupling takes the ground state's density of states at the Fermi level from 0.15 to 0.18 per eV per atom."]}, "run_times": {"this_property": ["r²SCAN+rVV10 single point with independent-particle optics (8 atoms, 256 k-points, 128-point k-mesh for the optics, 129 bands, k·p interpolation between the k-points): 1.8 min on 4 vCPUs (AMD EPYC)."]}}